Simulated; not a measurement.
{"formula": "Rb3Cd2Cl7", "space_group": "I4/mmm", "property": "Seebeck coefficient against doping and temperature", "of": {"carriers": "holes"}, "method": {"name": "Boltzmann equation at a constant relaxation time, on r²SCAN's bands with spin–orbit coupling and without rVV10", "program": "The DFT code and BoltzTraP2 26.3.1", "known_error": "In our only tests with gaps over 1 eV in r²SCAN, on three oxides and TiCoSb, whose gaps reach 2.2 eV, it fell short of all 14 measured coefficients, typically by a third. Our checks add no k-points between the lines that a note describes, so a value can occasionally be off by several times what they show, above all where many bands cross near an edge, as in a supercell."}, "notes": ["Each mass is that of one parabolic band with as many holes and the same conductivity or Seebeck coefficient.", "While one sign of carrier conducts, the coefficient depends on how the relaxation time changes with energy, and not on its length. The second set of values has scattering in proportion to the density of states, which in doped crystals missed measurements by more, nearly always falling short, and sometimes had the wrong sign.", "The highest power factor is sought among the dopings of 10¹⁷ to 10²¹ per cm³ that give the coefficient the carriers' own sign, and leave the Fermi level within 0.5 eV of the gap.", "Doping only moves the Fermi level in the static crystal's bands, which is crude at 10²¹ per cm³. Phonon drag and polarons are left out, and whether the crystal can be so doped or so heated isn't calculated.", "The remaining notes are on the crystal's structure and ground state.", "The gap of a halide in r²SCAN+rVV10 is typically 25 to 35% too narrow, by our tests."], "caution": "Some of these results are doubtful; see the notes after them.", "structure": {"cell": {"a": 5.178, "c": 26.273}, "sites": [["Rb", "2a", 0, 0, 0], ["Rb", "4e", 0, 0, 0.18], ["Cd", "4e", 0, 0, 0.3999], ["Cl", "2b", 0, 0, 0.5], ["Cl", "4e", 0, 0, 0.3024], ["Cl", "8g", 0, 0.5, 0.095]], "relaxed_in": "r²SCAN+rVV10", "starting_structure": "a calculated one from the Materials Cloud three-dimensional crystals database, as copied in the data set Massive Atomic Diversity"}, "values": {"net_doping_per_cm3": [1e+18, 1e+19, 1e+20, 1e+21], "seebeck_coefficient_microvolt_per_K": {"300 K": [732, 534, 334, 125], "600 K": [762, 563, 364, 158], "900 K": [783, 585, 386, 184]}, "seebeck_coefficient_with_scattering_by_density_of_states_microvolt_per_K": {"300 K": [766, 568, 368, 153], "600 K": [777, 578, 378, 166], "900 K": [782, 584, 384, 176]}, "seebeck_coefficient_by_axis_microvolt_per_K": {"a": {"300 K": [732, 534, 334, 125], "600 K": [762, 563, 364, 158], "900 K": [783, 585, 386, 183]}, "c": {"300 K": [732, 533, 334, 126], "600 K": [765, 567, 368, 162], "900 K": [792, 594, 395, 195]}}, "conductivity_over_relaxation_time_1e18_per_ohm_m_s": {"300 K": [0.015, 0.15, 1.5, 14], "600 K": [0.013, 0.13, 1.3, 13], "900 K": [0.012, 0.12, 1.2, 11]}, "conductivity_over_relaxation_time_by_axis_1e18_per_ohm_m_s": {"a": {"300 K": [0.021, 0.21, 2.1, 21], "600 K": [0.02, 0.2, 2.0, 19], "900 K": [0.017, 0.17, 1.7, 16]}, "c": {"300 K": [0.00088, 0.0088, 0.088, 0.86], "600 K": [0.00083, 0.0083, 0.082, 0.8], "900 K": [0.00074, 0.0074, 0.074, 0.7]}}, "fermi_level_below_the_valence_band_top_eV": {"300 K": [-0.18, -0.12, -0.06, 0.02], "600 K": [-0.38, -0.26, -0.14, 0.0], "900 K": [-0.6, -0.42, -0.24, -0.04]}, "conductivity_mass_in_electron_masses": {"300 K": [1.9, 1.9, 1.9, 2.0], "600 K": [2.1, 2.1, 2.1, 2.2], "900 K": [2.4, 2.4, 2.4, 2.6]}, "seebeck_mass_in_electron_masses": {"300 K": [6.4, 6.4, 6.2, 4.8], "600 K": [4.0, 4.0, 3.9, 3.3], "900 K": [3.1, 3.1, 3.1, 2.8]}, "highest_power_factor_over_relaxation_time_1e10_W_per_m_K2_s": {"300 K": 26, "600 K": 33, "900 K": 37}, "doping_at_that_power_factor_per_cm3": {"300 K": 5e+20, "600 K": 7e+20, "900 K": 9e+20}, "seebeck_coefficient_at_that_power_factor_microvolt_per_K": {"300 K": 187, "600 K": 190, "900 K": 194}, "gap_of_these_bands_eV": 3.24}, "ground_state": {"method": "r²SCAN+rVV10", "program": "dft", "energy_above_hull_meV_per_atom": 15, "magnetic_order": "none"}, "notes_on_the_results": {"notes": ["The bands have a gap of 3.24 eV, against a gap of 3.24 eV without spin–orbit coupling.", "The sums count the calculated bands' states within 1.2 eV of the band edges, with BoltzTraP2's limit on the Fermi function's argument (fd._FD_XMAX) set to 60. For the second set, our script finds the mean squared velocity at each energy in bins of 0.005 meV, on up to eight randomly shifted k-meshes.", "BoltzTraP2 interpolated the bands from 586 k-points that symmetry leaves distinct, and misses further points near the edges by about 1 meV. The crystal's lattice planes lie up to 13.1 Å apart, so each k-point near a band edge was put on a line of 16 across the zone, at right angles to those planes. As a check, the sums were repeated with lines of half as many, and with a Fourier series that is smoother from one line to the next, each time with other random shifts. That changes the given tables of Seebeck coefficients and conductivities by 1% or less, with a coefficient's size taken as at least 86 μV/K and at most 500.", "The values without an axis are for grains of all orientations side by side. It can conduct under 5% as well along c as it does at best, so the coefficient there is of little use."]}, "run_times": {"this_property": ["r²SCAN single point, 2 runs (12 atoms): 7 s (25 k-points) and 13 s (100 k-points) on 4 vCPUs (AMD EPYC).", "r²SCAN single point with band energies, 2 runs (12 atoms, 25 k-points): 12 s (bands at 16 k-points) and 18 s (bands at 32 k-points) on 4 vCPUs (AMD EPYC).", "r²SCAN+SOC single point with band energies, 3 runs (12 atoms, 25 k-points): from 12 s (bands at 18 k-points) to 43 s (bands at 156 k-points) on 16 vCPUs (AMD EPYC), summing to 87 s.", "r²SCAN+SOC single point with band energies, 2 runs (12 atoms, 25 k-points, bands at 180 k-points): 1.9 to 3.0 min each on 16 vCPUs (Intel Xeon).", "BoltzTraP2, band interpolation and Boltzmann transport, 3 runs (12 atoms, 15 bands): from 14 s (308 irreducible k-points) to 22 s (586 irreducible k-points) on 4 vCPUs (AMD EPYC), summing to 57 s.", "Together these used 1.8 vCPU-hours."]}}